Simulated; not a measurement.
{"formula": "K3Sb2", "space_group": "C2/c", "property": "Bader charges", "method": {"name": "r²SCAN+rVV10, with Bader's analysis of the density", "program": "our DFT code", "known_error": "In our tests on over 100 crystals, our DFT code's and VASP's mean charges of an element differed by 0.01 e in the median, and by about 0.3 e at most, in perchlorates, where our DFT code's match a calculation with all the electrons."}, "notes": ["A Bader charge is not an oxidation state: in a salt it's usually smaller, and in an alloy it also counts how the atoms share the space.", "Our own script averages the atoms' charges, and gives any maximum of the density on a bond between two like atoms of a non-metal or metalloid to those atoms.", "Electrons between the atoms, as in an electride, count as an atom's unless the density has a maximum there.", "The values leave out spin–orbit coupling."], "values": {"mean_charges_e": {"K": 0.74, "Sb": -1.11}, "mean_basin_volumes_Å3": {"K": 24.5, "Sb": 58.7}}, "structure": {"cell": {"a": 9.179, "b": 9.42, "c": 9.202, "beta": 105.82}, "sites": [["K", "4e", 0, 0.1599, 0.25], ["K", "8f", 0.2097, 0.4518, 0.9857], ["Sb", "8f", 0.0981, 0.2177, 0.6576]], "relaxed_in": "r²SCAN+rVV10", "starting_structure": "a calculated one, made by putting other elements into a structure from the Materials Project or the Crystallography Open Database and relaxing it with the learned potential PET-OMat"}, "ground_state": {"method": "r²SCAN+rVV10", "program": "our DFT code", "energy_above_hull_meV_per_atom": 26, "magnetic_order": "none"}, "run_times": {"this_property": ["Our DFT code, r²SCAN+rVV10 single point with Bader charges (10 atoms, 252 k-points): 28 s on 16 vCPUs (Intel Xeon)."]}}